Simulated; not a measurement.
{"formula": "YAl3(BO3)4", "space_group": "R32", "property": "sound speeds, the Debye temperature, and rough estimates of the thermal conductivity", "method": {"name": "Christoffel's equation for sound, starting from the crystal as relaxed in revPBE+D3", "program": "dft", "run_in": "revPBE+D3", "by_quantity": ["Debye temperature, longitudinal speed of sound, transverse speed of sound: revPBE+D3, from the elastic constants"], "in_general": "The elastic constants, from strained cells in the ground state's own method, give the speeds and the Debye temperature. Cahill's model gives the conductivity of a glass, and Slack's formula a rough one for the crystal, with no scattering calculated and the anharmonicity guessed from Poisson's ratio. In our test on 51 measured crystals, with r²SCAN's elastic constants, Slack's was typically off by a factor of 2.6, either way. The ground state's own program gives the stresses. Our own scripts fit the elastic constants to them, and apply the published formulas."}, "values": {"longitudinal_sound_speed_of_a_polycrystal_in_km/s": 9.14, "shear_sound_speed_of_a_polycrystal_in_km/s": 4.83, "Debye_mean_of_the_sound_speeds_in_km/s": 5.33, "highest_sound_speed_in_any_direction_in_km/s": 10.44, "lowest_sound_speed_in_any_direction_in_km/s": 3.9, "acoustic_impedance_of_a_polycrystal_in_MRayl": 33.8, "Debye_temperature_from_the_elastic_constants_in_K": 759, "least_lattice_thermal_conductivity_at_300_K_by_Cahill's_model_in_W/(m_K)": 1.62, "lattice_thermal_conductivity_at_300_K_by_Slack's_formula_in_W/(m_K)": 7.9}, "structure": {"cell": {"a": 9.335, "c": 7.24}, "sites": [["Y", "3a", 0, 0, 0], ["Al", "9d", 0.4447, 0, 0], ["B", "3b", 0, 0, 0.5], ["B", "9e", 0.5568, 0, 0.5], ["O", "9e", 0.1487, 0, 0.5], ["O", "9e", 0.4084, 0, 0.5], ["O", "18f", 0.0329, 0.8164, 0.1875]], "relaxed_in": "revPBE+D3", "starting_structure": "a calculated one from the Materials Project"}, "notes_on_the_results": {"notes": ["Sound, from the elastic constants by the DFT code's revPBE+D3: in a polycrystal 9.14 km/s lengthwise and 4.83 in shear, from a bulk modulus of 194 GPa, a shear modulus of 86.2 GPa and a density of 3.69 g/cm³. Its acoustic impedance is 33.8 MRayl.", "The three waves' speeds in km/s are 10.35, 5.51 and 3.90 along a; 8.39, 4.34 and 4.34 along c. Over all directions they range from 3.90 to 10.44.", "Debye temperature: 759 K, from a mean speed of 5.33 km/s, which is over the single crystal's directions and weights the slowest waves most.", "Cahill's model gives 1.62 W/(m K) at 300 K for the conductivity that its lattice would have as a glass, which is roughly the least that it could have.", "Slack's formula gives 7.9 W/(m K) at 300 K, for 20 atoms in the primitive cell and a Grüneisen parameter of 1.81, which is only guessed from Poisson's ratio, 0.31. No scattering of phonons was calculated."]}, "run_times": {"this_calculation": ["revPBE+D3 relaxation in a fixed cell for the elastic constants, 4 runs (20 atoms, 100 k-points): from 14 s to 26 s (both of those: 6 steps) on 16 vCPUs, summing to 83 s.", "revPBE+D3 relaxation in a fixed cell for the elastic constants (20 atoms, 100 k-points, 3 steps): 13 s on 4 vCPUs (AMD EPYC).", "Together these used 23 vCPU-minutes."]}}